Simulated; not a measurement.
{"formula": "La3YAu4", "space_group": "P4/mmm", "property": "optical response and colour of a metal", "method": {"name": "r²SCAN", "program": "dft", "known_error": "In our tests on 21 metals, its reflectance near 633 nm missed the measured one by 4 percentage points in the median, but by 19 to 28 in copper, TiN and AuAl₂, and in an earlier test by 38 in VN."}, "notes": ["The spectrum is that of independent particles, without local fields or spin–orbit coupling. The free electrons' damping isn't calculated, but taken as 0.1 eV. The transitions between bands are smeared by 0.1 eV, and their lifetimes, which would smooth peaks and dips, are left out.", "A reflectance is a flat surface's at normal incidence, and the colour is that of its mirror reflection in daylight. They and ε are means over polarisations. The film is free-standing and has that mean ε, and the sunlight is AM1.5G. The sphere is far smaller than the wavelength, and a value for a range is a mean over photon energy. The dip is the lowest clear local minimum from 390 to 750 nm, and its place is only rough.", "r²SCAN puts the filled d bands of Au too high, so any transitions from them begin too low, in a true metal by some tenths of an eV. r²SCAN misplaces the f levels of La, so the transitions from or to them are unreliable.", "The lowest plasmon is taken as the first energy at which ε₁ rises through zero with an ε₂ under 2, or under 5 if that zero is sharp. The strongest peak of energy loss can lie far higher. Over 8 eV ε₁ often grazes zero, so the plasmon can be many eV wide, and another zero could have counted. Its energy hasn't been tested against measurement."], "values": {"unscreened_plasma_energy_of_free_electrons_eV": 4.97, "least_unscreened_plasma_energy_over_polarisations_eV": 4.16, "polarisation_of_plasmon_and_onset": "across c", "lowest_plasmon_eV": 11.83, "interband_onset_eV": null, "reflectance_percent": {"450 nm": 45, "550 nm": 66, "633 nm": 56, "650 nm": 56}, "permittivity_at_633_nm": {"ε1": -4.5, "ε2": 15}, "dip_in_reflectance": {"wavelength_nm": 390, "reflectance_percent": 24}, "interband_ε2": {"0.5 eV": 48, "0.75 eV": 36, "1 eV": 27, "1.25 eV": 20, "1.5 eV": 13, "2 eV": 15, "3 eV": 4.2, "5 eV": 9.2}, "plasmonic_quality_−ε1/ε2_at_633_nm": 0.31, "colour_CIELAB": {"L*": 83, "a*": -12, "b*": 15, "C*": 19}, "sunlight_absorbed_by_an_opaque_piece_percent": 37, "daylight_through_a_10_nm_film_percent": 34, "width_of_hyperbolic_range_eV": 0.0, "absorption_of_a_small_sphere_in_water_um2_per_um3": {"400 to 700 nm": 33, "700 to 1350 nm": 6.8}, "mean_interband_ε2_from_800_to_2500_nm": 27}, "structure": {"cell": {"a": 3.706, "c": 15.04}, "sites": [["La", "1a", 0, 0, 0], ["La", "2g", 0, 0, 0.256], ["Y", "1b", 0, 0, 0.5], ["Au", "2h", 0.5, 0.5, 0.1272], ["Au", "2h", 0.5, 0.5, 0.391]], "relaxed_in": "r²SCAN", "starting_structure": "a calculated one from the Alexandria database"}, "ground_state": {"method": "r²SCAN", "program": "dft", "energy_above_hull_meV_per_atom": 63, "magnetic_order": "none"}, "notes_on_the_results": {"notes": ["The free electrons' plasma energy is 4.97 eV (5.3 across c and 4.2 along c). The plasmon is given for light polarised across c, where the crystal conducts best. That polarisation's ε₁ first rises through zero at 3.06 eV, but with an ε₂ of 3.9 that is too damped to count as a plasmon. With such a loss a zero counts only if its width is under a fifth of its energy, and this one's width is 0.67 eV. The lowest zero that is sharp, or has little loss, is the plasmon at 11.83 eV.", "Up to 8 eV, the mean ε₂ of the transitions between bands has a local peak of 10 at 4.7 eV. For light polarised across c, the ε₂ of the transitions between bands is already over 1 at 0.3 eV, the lowest energy that is looked at, so no onset is given. A clear window, in which it stays under 1 just above the plasmon, is looked for only where the plasmon lies under 5 eV.", "Between 0.5 and 5 eV, a small sphere of it in water absorbs with its most prominent peak at 2.87 eV, where its cross-section for each volume is 56 μm² per μm³ and ε is −1.9 + 4.6i for the polarisation that absorbs most. The sphere's plasmon needs ε₁ near −3.5 and a small ε₂.", "From 5.45 eV to 5.83 eV, ε₁ is negative for one polarisation and positive for another, and that is the widest of several such stretches. But to count as hyperbolic it has to be larger in size than ε₂ in both, and no such range is 0.05 eV wide. Within that stretch it comes nearest at 5.77 eV, where ε is −0.28 + 7.5i across c and 0.27 + 7.9i along c."]}, "run_times": {"this_property": ["r²SCAN single point with independent-particle optics (8 atoms, 288 k-points, 162 bands, k·p interpolation between the k-points): 2.8 min on 4 vCPUs (Intel Xeon)."]}}